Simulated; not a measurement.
{"formula": "La3YO6", "space_group": "R-3", "property": "core-level binding energy in X-ray photoemission", "of": {"line": "Y 3d5/2"}, "method": {"name": "HSE06 without the valence electrons' spin–orbit coupling, with a core electron taken out of one atom in a supercell of 40 atoms, and the valence electrons relaxed (ΔSCF)", "program": "dft", "known_error": "In our tests without moments, this calculation in HSE06 put 15 measured lines of elements past Ti too low by 0.4 to 2.8 eV, so only differences between one element's crystals should be set against measurements."}, "notes": ["The hole leaves the supercell charged. The DFT code adds 0.59 eV for its periodic images, with the electrons' permittivity of 3.9 to 4.0 that it gives in r²SCAN.", "Counted from the valence band's top, an energy tells as much of that top as of the atom's charge, and a spectrum that is counted from the Fermi level would lie higher.", "The sites of Y are numbered as the structure lists them, and a value without a site is the mean over its atoms.", "The energies are the calculation's own, with no measured line to set their scale. In the supercell, the DFT code's search for a lower state of the electrons was off. Satellites, vibrations and surfaces are left out.", "The remaining notes are on the crystal's structure and ground state.", "The gap in r²SCAN is typically 20 to 30% too narrow, by our tests."], "caution": "The crystal's structure or ground state is in some doubt; see the notes after the results.", "structure": {"cell": {"a": 10.145, "c": 11.787}, "sites": [["La", "18f", 0.0384, 0.2661, 0.2089], ["Y", "3a", 0, 0, 0], ["Y", "3b", 0, 0, 0.5], ["O", "18f", 0.0274, 0.1845, 0.8776], ["O", "18f", 0.0303, 0.2121, 0.4056]], "relaxed_in": "r²SCAN", "starting_structure": "a calculated one from the Alexandria database"}, "values": {"binding_energy_from_the_valence_band_top_eV": 152.73, "binding_energy_from_the_valence_band_top_by_site_eV": {"Y1": 152.53, "Y2": 152.92}, "counted_from": "the valence band's top"}, "ground_state": {"method": "r²SCAN", "program": "dft", "energy_above_hull_meV_per_atom": 4, "magnetic_order": "none"}, "notes_on_the_results": {"notes": ["The same calculation in plain r²SCAN gives a mean of 154.73 eV. Part of that difference is the core's own, and alike in all of the element's crystals.", "The remaining notes are on the crystal's structure and ground state.", "Learned potentials relaxed some other structures of this formula and put them higher, and DFT didn't calculate them, so one may still be lower."]}, "run_times": {"this_property": ["HSE06 single point (20 atoms, 18 k-points): 16 s on 16 vCPUs (AMD EPYC).", "r²SCAN DFPT permittivity and Born charges with their ground state (20 atoms, 32 k-points, further k-points of its own for the field's response): 14 s on 16 vCPUs (AMD EPYC).", "pydefect, image-charge correction: 2 s on 4 vCPUs (Intel Xeon).", "HSE06 ΔSCF core-level binding energy from a ground state and a spin-polarised core-hole run, 2 runs (40 atoms, 9 k-points): 9.5 to 13 min each on 16 vCPUs (AMD EPYC).", "r²SCAN single point (20 atoms, 18 k-points): 8 s on 4 vCPUs (AMD EPYC).", "r²SCAN ΔSCF core-level binding energy from a ground state and a spin-polarised core-hole run, 2 runs (40 atoms, 9 k-points): 25 s each on 16 vCPUs (AMD EPYC).", "Together these used 6.3 vCPU-hours."]}}